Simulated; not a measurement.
{"property": "binding of a point defect to a dislocation", "host": "ZnS", "host_structure": "zinc-blende", "dislocation": "30° Shockley partial", "burgers_vector": "1/6⟨112⟩, 2.20 Å long", "line": "⟨110⟩", "glide_plane": "{111}", "core": "Zn core", "form": "glide set, unreconstructed", "defect": "interstitial Cu", "series": ["Interstitials at the 30° Shockley partial (Zn core) in ZnS, by defect", "Interstitial Cu at the dislocations of ZnS, by dislocation"], "definition": "The defect's energy in the perfect crystal less that at its best place found at the core, each over the same cell without it, so that a positive value means attraction. The defect is defined by the atoms added and removed, and may take any shape. The main value has the Fermi level at the middle of each method's own gap, and on each side the charge that HSE06 makes stable there, among those found. The cores' own bands keep their filling.", "cell": "A periodic cell of 576 atoms, 15.2 Å long along the line, has two straight dislocations of opposite sign, joined by a ribbon of intrinsic stacking fault. Each lies 18 Å from the nearest other, and the cell was strained to cancel its mean stress, except along the line. The two cores are chemically unlike, and can carry opposite charges, which shifts each one's electrostatic potential. One dislocation takes the defect.", "method": "Plane-wave PAW DFT in our DFT code, at 0 K, with no vibrations or spin–orbit coupling. Every run has a cutoff of 330 eV (the middle of its fade, and below the program's default for many elements) and Gaussian smearing of 0.01 eV. r²SCAN relaxed the structures, at its own lattice. The values in HSE06 and a dielectric-dependent r²SCAN hybrid (18.4% exact exchange, which is 1/ε∞ in r²SCAN) are single points on those. Each supercell's energy follows our DFT code's search for lower electronic states, magnetic ones included. The reference is a perfect supercell of 576 atoms with the same length along the line. Forces are under 0.02 eV/Å, at the k-point (¼, ¼, ¼). Charged cells have Kumagai and Oba's correction, with r²SCAN's static permittivity (a mean of 8.5), and the two cells are aligned by the potential at the atoms farthest from the cores. A charge counts only where our own test finds its carriers bound to the defect, and not spread through the cell or along a core. A carrier that only a hybrid's own relaxation would trap is missed.", "search": "At the core the learned potential PET-MAD made 96 relaxations, from unlike hollows and other places and from random leaps. At each charge of the main search another learned potential relaxed 76 starts. In 240 more in all, the interstitial had changed places with a near atom. DFT relaxed 31 structures: the lowest of those, and at other charges its own lowest, and some for their likeness to the crystal's best. The perfect crystal was searched likewise, with 13 in DFT.", "known_errors": "This kind of calculation missed its small check against measurements. In Si, r²SCAN binds neutral O 44% and neutral B 90% more strongly than measured, and neutral Au 53% more weakly, though measurements average over sites. A weaker check of sites, mostly against images of nitride alloys, passed with 9 of 10: in eight cases in GaN, AlN and diamond (four from one experiment) r²SCAN puts the solute on the observed side of the core, as its size alone would, and in GaN it picks the dislocation that gathers more Al, but not the one that gathers more Mg. Binding energies in other hosts, and the charge levels, are unchecked. In 15 repeats, a cell with 1.8 times the atoms changed r²SCAN's binding by 0.025 eV (3%) on average, and by up to 0.08 eV (20%) for a charged dopant in GaAs. In 5, a longer line changed it by 0.016 eV (1%) on average. In 29 random cases, two searches from different seeds, one twice as wide and neither with exchanges of atoms, gave main values within 0.05 eV in 25. For a vacancy and an interstitial in SiC they differed by 0.6 and 0.7 eV (19 and 66%). In 6 cases the energy at some charge differed by over 0.1 eV, so the other charges and the levels are less sure. On 67 bindings in 14 semiconductors, r²SCAN in VASP differed by 0.024 eV (2%) on average, and at most by 0.18 eV (43%), for Cu in InP. That leaves out five in which VASP ended in another spin state, and those in which it gave no value. In 58 tests of r²SCAN, PBEsol and RPBE on small cells, these settings gave forces within 0.5% of those at 600 eV with the default cores.", "doubts": ["A charged defect's binding here includes the electrostatic potential of a charged line, which depends on the distance to the other core, and in a real crystal on its screening.", "Some of these results are doubtful; see the notes after them."], "charge": {"at_the_core": 1, "in_the_perfect_crystal": 1}, "binding_energy_eV": {"r²SCAN": -0.23, "HSE06": -0.24, "dielectric-dependent r²SCAN hybrid": -0.24}, "agreement": "All find repulsion. They span 0.01 eV, or 4% of their mean size.", "by_charge": {"+3": {"r²SCAN at the core": "not calculated", "r²SCAN in the perfect crystal": "leaves holes in a band"}, "+1": {"r²SCAN at the core": "4 S + 6 Zn at 2.33–2.88 Å, 0.0 μB", "r²SCAN in the perfect crystal": "4 S + 6 Zn at 2.36–2.80 Å, 0.0 μB", "binding_eV": {"r²SCAN": -0.23, "HSE06": -0.24}}, "0": {"r²SCAN at the core": "3 S + 4 Zn at 2.29–2.83 Å, 1.0 μB", "r²SCAN in the perfect crystal": "3 S + 1 Zn at 2.18–2.37 Å, 1.0 μB, and metastable, as freeing carriers to a band gains 0.39 eV"}, "−1": {"r²SCAN at the core": "1 S + 4 Zn at 2.19–2.67 Å, 0.0 μB", "r²SCAN in the perfect crystal": "3 S + 1 Zn at 2.19–2.40 Å, 0.0 μB, and metastable, as freeing carriers to a band gains 0.26 eV"}, "−2": {"r²SCAN at the core": "1 S + 4 Zn at 2.19–2.67 Å, 1.0 μB, but not stable while the clean core is neutral, so the core itself may hold these carriers", "r²SCAN in the perfect crystal": "not calculated"}, "−3": {"r²SCAN at the core": "1 S + 4 Zn at 2.19–2.67 Å, 0.0 μB, but not stable while the clean core is neutral, so the core itself may hold these carriers", "r²SCAN in the perfect crystal": "leaves electrons in a band"}}, "charge_levels": {"about": "Transitions between the charges that count, in eV above the perfect crystal's valence edge, so with no shallow, hydrogen-like ones. HSE06 has only the charges that r²SCAN makes stable, or nearly so, in or near its gap, at the core or in the crystal. The core's are given only within the window in which the clean core stays neutral, as judged by the clean array's bands and by opening or forming a bond to trap two carriers, with like trials of one.", "r²SCAN": {"crystal's_gap": 2.71, "in_the_perfect_crystal": "none found", "window": [0.99, 1.88], "at_the_core": {"+1/−1": 1.34}, "binding_eV_with_the_Fermi_level_at_the_window's_ends": [-0.23, 0.86]}, "HSE06": {"crystal's_gap": 3.38, "in_the_perfect_crystal": "none found", "window": [1.05, 2.42], "at_the_core": {"+1/−1": 1.9}, "binding_eV_with_the_Fermi_level_at_the_window's_ends": [-0.24, 0.79]}}, "by_place": {"about": "r²SCAN's binding at each unlike place that it relaxed, with the charge +1 there and in the perfect crystal.", "columns": ["x from the core's middle (Å)", "y", "the clean site's volume (% over the crystal's)", "nearest atoms", "binding (eV)"], "rows": [[-2.7, -4.8, 2.0, "4 S + 6 Zn at 2.33–2.88 Å", -0.23], [-4.2, -1.7, 0.8, "4 S + 5 Zn at 2.31–2.87 Å", -0.32], [4.0, -0.9, 0.5, "3 S + 3 Zn at 2.21–2.65 Å", -0.42], [-0.1, -1.6, 5.2, "3 S + 4 Zn at 2.32–2.81 Å", -0.48], [-2.3, 1.5, -0.4, "4 S + 5 Zn at 2.30–2.85 Å", -0.52]]}, "structures_in_r²SCAN": {"about": "Of the main states. Atoms are given in Å from the guest, with z along the line, and at the core y normal to {111}. The crystal's nearest neighbours are 2.33 Å apart. An interstitial's clean site is the six nearest atoms of the clean cell. A Löwdin charge depends on its basis, and suits only a comparison of the two places.", "clean_core": {"period_ang": 3.81, "in_7.62_ang_of_line": {"rings_of_3_4_5_or_7_atoms": {}, "atoms_without_their_four_usual_neighbours": {"Zn bonded to 3 S": 2}}, "shortest_and_longest_bonds_ang": {"Zn–S": [2.24, 2.41]}, "least_and_greatest_bond_angle_deg": [95, 126]}, "at_the_core": {"ang_from_the_core's_middle": 5.5, "side": "away from the extra half-plane (stretched)", "clean_site's_Voronoi_volume_percent_over_the_crystal's": 2.0, "electron's_potential_energy_at_the_clean_site_over_the_far_atoms'_eV": -0.32, "nearest_atoms": "4 S + 6 Zn at 2.33–2.88 Å", "host_atoms_that_moved_over_0.3_bonds": 0, "Lowdin_charge_e": 0.63, "moment_added_to_the_cell_muB": 0.0, "charge_correction_eV": 0.08, "atoms": ["Cu 0.00 0.00 0.00", "S 0.01 -2.33 0.12", "S -1.17 0.81 -1.90", "S -1.16 0.81 1.93", "S 2.24 0.86 0.09", "Zn 1.07 1.61 -1.92", "Zn -1.17 -1.62 -1.87", "Zn 2.29 -1.60 0.20", "Zn 1.10 1.60 2.03", "Zn -1.16 -1.61 2.08", "Zn -2.39 1.61 -0.01"]}, "in_the_perfect_crystal": {"nearest_atoms": "4 S + 6 Zn at 2.36–2.80 Å", "host_atoms_that_moved_over_0.3_bonds": 0, "Lowdin_charge_e": 0.63, "moment_added_to_the_cell_muB": 0.0, "charge_correction_eV": 0.09, "atoms": ["Cu 0.00 0.00 0.00", "S 2.22 0.79 0.00", "S 0.00 -2.36 0.00", "S -1.12 0.79 -1.92", "S -1.11 0.79 1.93", "Zn 2.27 -1.61 0.00", "Zn 1.13 1.62 -1.97", "Zn -1.15 -1.61 -1.97", "Zn 1.14 1.62 1.98", "Zn -1.14 -1.61 1.98", "Zn -2.28 1.62 0.00"]}}, "notes_on_the_results": {"doubts": ["The defect is hardly bound or is repelled, so the value is only that of the best place tried, 5 Å from the core's middle, and would tend to zero farther out."]}, "run_times": ["r²SCAN relaxation of the host alone in the dipole's cell, with a search for lower electronic states, in our DFT code (576 atoms): 43 s on one H100.", "a search of a defect's sites and shapes, with the learned potential PET-MAD, 2 runs (576 atoms): 355 to 602 s each on 16 vCPUs (AMD EPYC 9755).", "r²SCAN relaxation of the defect in the dipole's cell, with a search for lower electronic states, in our DFT code, 31 runs (577 atoms): 54 to 195 s each on one H100.", "relaxations with a learned potential, and not DFT, 17 runs (577 atoms): 5 to 32 s each on one shared H100.", "r²SCAN relaxation of the host after the guest has left, in the dipole's cell, with a search for lower electronic states, in our DFT code, 6 runs (576 atoms): 39 to 70 s each on one H100.", "HSE06 single point of the defect in the dipole's cell, with a search for lower electronic states, in our DFT code, 4 runs (577 atoms): 110 to 120 s each on one H100.", "HSE06 single point of the host alone in the dipole's cell, with a search for lower electronic states, in our DFT code (576 atoms): 93 s on one H100.", "r²SCAN relaxation of carriers that the clean core traps, in the dipole's cell, with a search for lower electronic states, in our DFT code, 6 runs (576 atoms): 62 to 359 s each on one H100.", "HSE06 single point of carriers that the clean core traps, in the dipole's cell, with a search for lower electronic states, in our DFT code, 3 runs (576 atoms): 88 to 90 s each on one H100.", "dielectric-dependent r²SCAN hybrid single point of the defect in the dipole's cell, with a search for lower electronic states, in our DFT code (577 atoms): 147 s on one H100.", "dielectric-dependent r²SCAN hybrid single point of the host alone in the dipole's cell, with a search for lower electronic states, in our DFT code (576 atoms): 127 s on one H100.", "r²SCAN relaxation of the host alone in the perfect supercell, with a search for lower electronic states, in our DFT code (576 atoms): 36 s on one H100.", "r²SCAN relaxation of the defect in the perfect supercell, with a search for lower electronic states, in our DFT code, 13 runs (577 atoms): 50 to 155 s each on one H100.", "HSE06 single point of the defect in the perfect supercell, with a search for lower electronic states, in our DFT code, 2 runs (577 atoms): 113 to 115 s each on one H100.", "HSE06 single point of the host alone in the perfect supercell, with a search for lower electronic states, in our DFT code (576 atoms): 92 s on one H100.", "dielectric-dependent r²SCAN hybrid single point of the defect in the perfect supercell, with a search for lower electronic states, in our DFT code (577 atoms): 136 s on one H100.", "dielectric-dependent r²SCAN hybrid single point of the host alone in the perfect supercell, with a search for lower electronic states, in our DFT code (576 atoms): 130 s on one H100."]}